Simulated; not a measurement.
{"formula": "NbVPt2", "space_group": "Cmmm", "property": "magnetic ordering temperature, exchange couplings and magnons", "method": {"name": "r²SCAN linear response, with a classical Monte Carlo", "program": "The DFT code and UppASD 6.0.2"}, "notes": ["The spins are turned slightly, with all the electrons free to relax, and the energy is mapped on E = −Σ J e·e over pairs of unit vectors, so a positive J favours parallel spins.", "The Curie–Weiss temperature is much rougher than an ordering temperature, and can have the wrong sign where couplings compete.", "A coupling's neighbours are the number of such pairs that an atom of its first site has, on average.", "The values leave out spin–orbit coupling.", "The remaining notes are on the crystal's structure and ground state.", "r²SCAN can give a metal moments that are too large, or that the real one lacks, and can choose the wrong order."], "caution": "Some of these results are doubtful; see the notes after them.", "values": {"neel_temperature_K": 348, "mean_field_temperature_K": 705, "curie_weiss_temperature_K": -650, "model_keeps_the_order": true, "magnon_bandwidth_meV": 313, "fastest_magnon_speed_km_per_s": 110, "mean_spins_with_what_they_induce_μB": {"V": 1.39}, "chief_couplings": [{"pair": "V–V", "distance_Å": 2.76, "neighbours": 2, "spins": "opposed", "J_meV": -63.3}, {"pair": "V–V", "distance_Å": 4.88, "neighbours": 2, "spins": "parallel", "J_meV": -5.0}, {"pair": "V–V", "distance_Å": 4.88, "neighbours": 2, "spins": "opposed", "J_meV": -3.6}, {"pair": "V–V", "distance_Å": 5.51, "neighbours": 2, "spins": "parallel", "J_meV": 6.3}, {"pair": "V–V", "distance_Å": 5.55, "neighbours": 2, "spins": "opposed", "J_meV": -18.9}, {"pair": "V–V", "distance_Å": 5.6, "neighbours": 8, "spins": "half opposed", "J_meV": 3.4}, {"pair": "V–V", "distance_Å": 11.1, "neighbours": 2, "spins": "parallel", "J_meV": -5.3}]}, "structure": {"cell": {"a": 5.551, "b": 8.028, "c": 2.755}, "sites": [["Nb", "2a", 0, 0, 0], ["V", "2b", 0.5, 0, 0], ["Pt", "4f", 0.25, 0.25, 0.5]], "relaxed_in": "r²SCAN", "starting_structure": "a calculated one from the Alexandria database"}, "ground_state": {"method": "r²SCAN", "program": "dft", "energy_above_hull_meV_per_atom": 47, "magnetic_order": "antiferromagnetic"}, "notes_on_the_results": {"notes": ["The state that began with all its spins parallel has lost its moments, and lies 70 meV per spin above this order in r²SCAN, which is far less than parallel spins do in the model. So its spins don't follow the model, and none of these values can be relied on.", "In this calculation it is a metal.", "All of one atom's couplings add up to: V +177 meV. In such a sum each counts as positive where it favours this order. The model fades them out between 12 and 24 Å, and each sum is of the faded ones, though the chief couplings are given whole. Pairs that the crystal's symmetry relates have different couplings in this order, which no Heisenberg model on a rigid lattice would give. The couplings are therefore averaged, and then add up to: V +182 meV. In the model, parallel spins lie 175 meV per spin above this order, with the structure held.", "In the model this order is stable against every small turn, so no spiral, canting or other order lies lower. That is for the averaged couplings. With those that were calculated, a small turn lowers this order's energy. But the DFT code, with all the couplings that its k-mesh gives and none faded out, warned that the order is unstable. So it is doubtful that the order holds, though the model keeps it.", "The magnons are from linear spin-wave theory without anisotropy. The long waves' speed in the slowest direction couldn't be settled. The higher magnons would be broadened by the electrons' spin flips.", "The response is on a k-mesh of 750 points, with a smearing of 0.1 eV.", "A metal's distant couplings converge slowly. In our test on 142 metals of up to 16 atoms, by the force theorem, a k-mesh 1.5 times as fine, with the couplings faded out by 36 Å, changed the mean-field temperature by a median 1%. It changed those stiffnesses and magnon speeds that we would give as values by a median 3%, and one in ten by over 14%, and it reversed the order's stability against small turns in 9 of the metals."]}, "run_times": {"this_property": ["r²SCAN single point (8 atoms, 135 k-points, spin-polarised, light settings): 21 s on 4 vCPUs (Intel Xeon).", "r²SCAN single point with exchange couplings (8 atoms, 750 k-points, spin-polarised): 7.3 min on 8 vCPUs (Intel Xeon).", "UppASD, classical Heisenberg Monte Carlo temperature scan with the model's ground state and spin waves (2 spins and 936 couplings per cell, supercells of some thousands of spins): 5.6 min on 2 vCPUs (AMD EPYC).", "Together these used 71 vCPU-minutes."]}}